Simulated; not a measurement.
{"formula": "Mg2GaPN4", "space_group": "Pmn2_1", "property": "point defect", "of": {"defect": "Mg vacancy"}, "method": {"name": "r²SCAN supercell at one k-point, searched from several starting structures in PBEsol, corrected for its size, and set against HSE06's band edges", "program": "VASP 6.6.1, with our DFT code for the band edges and the permittivity, and pydefect 0.10.1 for the correction", "known_error": "This sort of defect wasn't checked systematically, but donors' levels deeper than 0.1 eV were 0.4 eV from measured ones on average, and anion vacancies' 0.6 eV, and localised holes were up to 0.8 eV too deep; formation energies were 0.5 eV off for Schottky and Frenkel pairs, nearly all in halides, and a like calculation of neutral oxygen vacancies was 0.8 eV off."}, "notes": ["Charges from +4 to −2 were calculated, in a supercell of 64 atoms whose images lie 9.8 Å apart. There, at one mean-value k-point, away from Γ, VASP relaxed 39 defect structures with PBEsol, and then, with r²SCAN, the best at each charge that the defect held. A relaxation stops, often at its first step in the second functional, once it is predicted to gain under 4 meV more in the first or 8 meV in the second, and that gain is counted. One that runs out of steps may have up to 50 meV left. The size correction (after Kumagai and Oba) uses a static permittivity of 7.3 to 9.7 by axis.", "At a charge of 0 or above, the vacancy's holes can bond the anions around it in many ways. So further starting structures brought those anions together, or moved one towards the empty site. The most promising new structures, if any, were also relaxed in r²SCAN, and count where it finds them clearly lower. A still lower one isn't ruled out.", "The remaining notes are on the crystal's structure and ground state.", "The gap in r²SCAN is typically 20 to 30% too narrow, by our tests."], "caution": "Some of these results are doubtful; see the notes after them.", "values": {"host_band_gap_eV": 4.05, "stable_charges": null, "transition_levels": [{"charges": "+4/-1", "above_valence_band_eV": null, "below_conduction_band_eV": null}, {"charges": "-1/-2", "above_valence_band_eV": 1.91, "below_conduction_band_eV": 2.14, "kind": "hole localised at the defect"}], "formation_energy_with_fermi_level_at_valence_band_top_eV": {"+4": 4.3, "+3": 4.66, "+2": 5.01, "-1": 6.01, "-2": 7.92}, "formation_energy_with_fermi_level_in_mid_gap_eV": 3.87, "growth_for_these_energies": {"favours_the_defect": "most", "chemical_potentials_from_elements_at_0_K_eV": {"Mg": -1.44}, "in_equilibrium_with": ["the phases into which the crystal would decompose, in its place", "N₂ gas at 1000 K and 1 bar", "solid GaN from the Materials Project", "solid Mg₂PN₃ from the Materials Project", "solid GaP from the Materials Project"]}, "opposite_growth": {"chemical_potentials_from_elements_at_0_K_eV": {"Mg": -0.67}, "in_equilibrium_with": ["the phases into which the crystal would decompose, in its place", "elemental Ga", "solid GaN from the Materials Project", "solid Mg₃N₂ from the Materials Project"], "adds_to_formation_energy_eV": 0.78}, "unpaired_electrons": {"+4": 0, "-1": 1, "-2": 0}, "capture_of_a_carrier": {"charge_before": -1, "captures": "electron", "zero_phonon_line_eV": 2.14, "relaxation_energy_eV": 0.68, "mean_phonon_energy_meV": 84, "huang_rhys_factor": 8.1, "classical_barrier_to_nonradiative_capture_eV": 0.78, "emission_peak_if_radiative_eV": 1.45, "emission_width_at_300_K_eV": 0.59}}, "structure": {"cell": {"a": 6.144, "b": 5.633, "c": 5.075}, "sites": [["Mg", "4b", 0.2479, 0.171, 0], ["Ga", "2a", 0, 0.3542, 0.4933], ["P", "2a", 0, 0.6644, 0.9904], ["N", "2a", 0, 0.3924, 0.1112], ["N", "2a", 0, 0.6553, 0.667], ["N", "4b", 0.2226, 0.8126, 0.089]], "relaxed_in": "r²SCAN", "starting_structure": "a calculated one from the Alexandria database"}, "ground_state": {"method": "r²SCAN", "program": "our DFT code", "energy_above_hull_meV_per_atom": 34, "magnetic_order": "none"}, "notes_on_the_results": {"notes": ["Aligned by the mean electrostatic potential, HSE06's valence-band top lies 0.68 eV below r²SCAN's, and its conduction-band bottom 0.24 eV above r²SCAN's, whose gap is 3.13 eV with the supercell's settings. Unless it is said below, a deep level stays put while those edges move, so its depth changes by that edge's shift.", "The charges' crossing (+4/−2) lies 0.60 eV above the valence-band top. At the level (−1/−2) the hole is localised on a single N (one with 1 Ga, 1 Mg and 1 P neighbours). Its energy is taken from the orbital that it empties, in the distorted cell with that orbital filled, since r²SCAN would spread it out, and moves with the valence-band top from r²SCAN to HSE06.", "At a charge of −2, its 4 nearest N (at first 2.02 to 2.10 Å away) move about 0.1 Å outwards. At a charge of +4, one N atom nearby moves 2.5 Å, into the empty site, and then has 3 N at 1.52 to 1.69 Å. At a charge of −1 the defect has the localised hole. 59% of its orbital is on one N, with 11% on another N nearby. The first N's bond to P, of 1.59 Å, lengthens by 0.07 Å, its bond to Ga, of 1.85 Å, lengthens by 0.07 Å, and its bond to Mg, of 1.98 Å, lengthens by 0.06 Å.", "At a charge of +2 it or the atoms near it can rearrange, but the best such structure that was found misses being stable by 0.03 eV where it comes nearest: one N atom nearby moves 1.4 Å, and then has 1 N at 1.25 Å, while one other N atom moves 1.0 Å.", "These energies put the crystal 34 meV per atom above its competing phases of other formulas, so it is taken as level with them, which narrows the chemical potentials' range or fixes them.", "At a charge of −1 the defect can capture an electron from the conduction-band bottom, which frees 2.14 eV. The atoms then move, by 1.1 amu^½ Å in mass-weighted distance, and give 0.68 eV to phonons, so the emission peaks at 1.45 eV. Of that relaxation, 0.25 eV is the correction for the cell's size, mostly for the ions' polarisation beyond it. The motion and its forces are only those within the cell. By the forces that set off that motion, the phonons' mean energy is 84 meV, and so the Huang–Rhys factor is 8.1. That makes the band 0.56 eV wide at half its height in the cold, and 0.59 eV at 300 K. The two states' parabolas cross 0.78 eV up, which is the classical barrier to capture without light. Any error in HSE06's gap passes into these energies. Stiff modes rule the phonons' mean energy, so the Huang–Rhys factor is a lower bound. In our tests in GaN, this method's emission peaks were 0.15 to 0.9 eV too low.", "A separate search, for the crystal's neutral vacancies, which our DFT code relaxed from a learned potential's guesses, found this defect lower, with a formation energy at the valence-band top of 4.90 eV at a charge of 0. So which charges are stable isn't settled, nor is any level or energy that this undercuts. With the Fermi level at the valence-band top, Ga on Mg's site and a distant vacancy of Ga together cost 1.1 eV less, so there this vacancy may turn into such a pair. By this method a hole also traps itself in the perfect crystal, by perhaps 0.16 eV, so no more than the rest of its depth binds it to the defect.", "These numbers aren't settled, and are only for information. The charges that came out stable are +4, −1 and −2. With the Fermi level at the valence-band top, the formation energy came out at 5.80 eV at a charge of 0. Counted from the valence-band top, the runs put the level (+4/−1) at 0.34 eV.", "With the Fermi level at the valence-band top, the formation energy is 6.36 eV at a charge of +1. By these runs that charge is never stable.", "N₂ is taken as no richer than at 1000 K and 1 bar, and all else is at 0 K. With the Fermi level less than 0.09 eV below the conduction-band bottom its energy is below zero, so it would form until it had pushed the Fermi level back.", "The size correction reaches 2.5 eV, so the energy at a charge of +4 is less sure. At a charge of +4 it has in effect become N on Mg's site beside a vacancy of N. No barrier to that change was calculated, so a plain vacancy may persist, with other levels. Only the nearest neighbours are listed, so longer bonds may be left out. HSE06 often makes so wide a gap too narrow, by a few tenths of an eV or, in the widest, by over 2 eV, so levels may lie further from one edge or both than is given, and one just inside the true gap may be missed. The edges' error also passes into the formation energies of charged states, and of those with a shallow or localised carrier."]}, "run_times": {"this_property": ["Our DFT code, r²SCAN single point (16 atoms, 54 k-points): 19 s on 4 vCPUs (Intel Xeon Platinum 8375C).", "Our DFT code, HSE06 single point with band energies (16 atoms, 36 k-points, bands at 1 k-point): 40 s on 16 vCPUs (AMD EPYC).", "Our DFT code, r²SCAN single point with band energies (16 atoms, 108 k-points, bands at 4 k-points): 10 s on 4 vCPUs (Intel Xeon 6975P-C).", "Our DFT code, r²SCAN DFPT Γ-point phonons, permittivity and Born charges with their ground state (16 atoms, 54 k-points, further k-points of its own for the field's response): 47 s on 16 vCPUs (AMD EPYC).", "pydefect, finite-size charge corrections, 40 runs: 2 to 4 s each on 4 vCPUs (AMD EPYC), summing to 92 s.", "Its runs, timed or not, include those on the perfect crystal, and any on an element, but not those behind its hull of competing phases."]}}